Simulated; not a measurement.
{"formula": "Zn0.857Ge0.143Te", "space_group": "F-43m", "property": "random alloy", "of": {"alloy": "Zn1-xGexTe", "x": 0.143}, "method": {"name": "r²SCAN+rVV10 on a special quasirandom cell of 70 atoms, at 0 K and without the entropy of mixing; the gap is HSE06's without spin–orbit coupling, self-consistent on one k-point, plus what a dense mesh adds in the end members, and with degenerate band edges averaged", "program": "The DFT code, and icet 4.0 for the arrangement", "known_error": "In our tests on 14 alloys of tetrahedral semiconductors, the gap (with spin–orbit coupling, where that was calculated) was on average 0.2 eV narrower than the measured one (mostly at low temperature)."}, "notes": ["The distances are means over each shared site's 4 nearest atoms.", "The formation energy is relative to hcp Zn, diamond Ge and trigonal Te.", "Our list of phases has no other structure of this formula, so none was compared.", "Coordinates of k are in the reciprocal axes of the conventional cell."], "caution": "Some of these results are doubtful; see the notes after them.", "structure": {"cell": {"a": 6.138}, "sites": [[{"Zn": 0.857, "Ge": 0.143}, "4a", 0, 0, 0], ["Te", "4c", 0.25, 0.25, 0.25]], "relaxed_in": "r²SCAN+rVV10", "starting_structure": "one between the relaxed ZnTe and GeTe, both begun in the structure of ZnTe, which is a measured one from the Crystallography Open Database"}, "values": {"band_gap_eV": 1.79, "band_gap_with_spin_orbit_eV": null, "gap_type": null, "bowing_at_this_x_eV": null, "end_members_gaps_in_this_structure_eV": {"ZnTe": 2.32}, "mixing_energy_meV_per_atom": 16.4, "interaction_parameter_eV_per_shared_site": 0.269, "formation_energy_eV_per_atom": -0.395, "density_g_per_cm3": 5.58, "volume_Å3_per_atom": 28.86, "volume_above_vegards_law_percent": -1.3, "mean_nearest_neighbour_distances_Å": {"Zn–Te": 2.64, "Ge–Te": 2.85}}, "ground_state": {"method": "r²SCAN+rVV10", "program": "dft", "energy_above_hull_meV_per_atom": 72}, "notes_on_the_results": {"notes": ["The valence top has only 9% of its weight near k = (0.11, 0.11, 0.11) and the conduction bottom has only 42% of its weight at Γ, unlike an end member's, so the gap counts as neither direct nor indirect. It may be narrower in a larger cell.", "The gap with spin–orbit coupling has no value, since the valence top's levels lie 0.13 eV apart in this cell, and the coupling moves them differently. Taken as it stands, the coupling's change of −0.09 eV would give 1.70 eV.", "The bowing has no value, since GeTe has no gap in this structure.", "Among measured and predicted phases the hull is of ZnTe (F-43m) and GeTe (R-3m), and lies 56 meV per atom below the end members in this structure, from which the mixing energy is taken.", "The structure is the supercell's average, in ZnTe's symmetry, and the atoms lie up to 0.82 Å from its sites. A learned potential took the relaxation's first steps, and DFT finished it."]}, "run_times": {"this_property": ["The learned potential PET-MAD, first guess at the structure, which DFT may not use, 2 runs (2 atoms): 14 to 23 s each on 4 vCPUs.", "r²SCAN+rVV10 single point, 9 runs (2 atoms): from 3 s (6×6×6 k-mesh, spin-polarised) to 7 s (280 k-points) on 4 vCPUs, summing to 42 s.", "r²SCAN+rVV10 relaxation, 7 runs (2 atoms): from 3 s (6×6×6 k-mesh, 4 steps) to 36 s (14×14×14 k-mesh, 4 steps) on 4 vCPUs (AMD EPYC), summing to 79 s.", "r²SCAN+rVV10 relaxation (70 atoms, 2×2×2 k-mesh, 8 steps): 2.8 min on 16 vCPUs (AMD EPYC).", "r²SCAN+rVV10 single point with band energies, 7 runs (2 atoms): from 3 s (6×6×6 k-mesh, bands at 45 k-points) to 7 s (9×9×9 k-mesh, bands at 332 k-points) on 4 vCPUs, summing to 33 s.", "r²SCAN+rVV10 single point with band energies (70 atoms, 1 k-point, bands at 9 k-points): 49 s on 16 vCPUs (AMD EPYC).", "r²SCAN+rVV10+SOC single point with band energies, 3 runs (2 atoms): from 3 s (5×5×5 k-mesh, with a search for the band edges over many further k-points) to 6 s (35 k-points, bands at 7 k-points) on 4 vCPUs, summing to 13 s.", "r²SCAN+rVV10+SOC single point with band energies (70 atoms, 1 k-point, bands at 2 k-points): 2.1 min on 16 vCPUs (AMD EPYC).", "The learned potential PET-MAD, relaxations of the shaken end members, with the choice of their supercell (70 atoms): 4.2 min on 4 vCPUs (AMD EPYC).", "HSE06 single point with band energies, 3 runs (2 atoms, bands at 7 k-points): from 11 s to 22 s (both of those: 6×6×6 k-mesh) on 16 vCPUs (AMD EPYC), summing to 44 s.", "icet and the learned potential PET-MAD, search for a special quasirandom structure, and its relaxation to start DFT from (70 atoms): 92 s on 4 vCPUs (AMD EPYC).", "HSE06 single point with unfolded bands (70 atoms, 1 k-point, bands at 3 k-points): 59 min on 16 vCPUs (AMD EPYC).", "Together these used 18 vCPU-hours.", "Of these, the runs added for a random alloy's supercell (methods run: a learned potential, r²SCAN+rVV10, HSE06, r²SCAN+rVV10+SOC) used 18 vCPU-hours.", "A calculation may also rest on runs that weren't added for it.", "Its runs, timed or not, include those on its pure end members."]}}